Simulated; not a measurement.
{"formula": "CaYPd4Al2", "space_group": "P-6m2", "property": "vacancy", "of": {"defect": "Y vacancy", "charge": 0}, "method": {"name": "r²SCAN supercell, relaxed in a fixed cell", "program": "dft", "known_error": "In 25 pure metals the vacancy's energy was 0.3 eV from the measured one on average and up to 1.1 eV off; no alloy or metallic compound was checked, and of magnetic compounds only two oxides, whose O vacancies were 0.3 and 0.9 eV too high."}, "notes": ["It is in a supercell of 56 atoms that repeats every 10.3 Å.", "In the compound the chemical potential of Y is at most its element's, and wherever it is lower, the vacancy costs less by as much."], "values": {"formation_energy_with_its_atom_put_in_its_element_eV": 3.82, "the_same_with_no_atom_moved_eV": 3.92, "element_as": "hcp Y (space group P6_3/mmc, ferromagnetic in r²SCAN, unlike the real metal; the moments lower that metal by about 40 meV per Y atom)", "change_of_net_moment_muB": 0.0}, "structure": {"cell": {"a": 4.332, "c": 9.39}, "sites": [["Ca", "1a", 0, 0, 0], ["Y", "1d", "1/3", "2/3", 0.5], ["Pd", "2g", 0, 0, 0.3296], ["Pd", "2h", "1/3", "2/3", 0.1854], ["Al", "2i", "2/3", "1/3", 0.254]], "relaxed_in": "r²SCAN", "starting_structure": "a calculated one from the Open Quantum Materials Database"}, "ground_state": {"method": "r²SCAN", "program": "dft", "energy_above_hull_meV_per_atom": 31, "magnetic_order": "none"}, "notes_on_the_results": {"notes": ["Relaxing moves the nearest atoms: 8 Pd by 0.01 to 0.20 Å inwards; 6 Al by 0.05 Å inwards on average.", "A learned potential (PET-OMat) gave DFT its first guess, and found no other low minimum by pushing the atoms around this vacancy."]}, "run_times": {"this_property": ["The learned potential PET-OMat, relaxations of a supercell with a vacancy (55 atoms, 1 defect position): 26 s on 16 vCPUs (AMD EPYC).", "r²SCAN relaxation in a fixed cell, 2 runs (3×3×3 k-mesh, 4 steps): 56 s (56 atoms) and 1.9 min (55 atoms) on 16 vCPUs.", "r²SCAN single point, 5 runs: from 35 s (8 atoms, 1,050 k-points) to 4.8 min (55 atoms, 150 k-points) on 16 vCPUs (AMD EPYC), summing to 10 min.", "r²SCAN single point (8 atoms, 189 k-points): 41 s on 4 vCPUs (Intel Xeon).", "Together these used 3.6 vCPU-hours.", "Its runs, timed or not, include those on the perfect crystal, but not any shared ones behind its element's energy."]}}